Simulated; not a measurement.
{"formula": "BaLa2In2S7", "space_group": "Pbam", "property": "the gap in a hybrid made for molecules, with unscreened exchange at long range", "method": {"name": "a long-range corrected hybrid, starting from the crystal as relaxed in r²SCAN", "program": "dft", "settings": {"hybrid": "CAM-B3LYP"}, "run_in": "CAM-B3LYP", "as_run": ["The DFT code calculated the crystal as relaxed in r²SCAN, with no atom moved, in CAM-B3LYP, which has 19% exact exchange at short range and 65% at long range, with parameters fitted to molecules."], "in_general": "CAM-B3LYP (Yanai et al., 2004) and LC-ωPBE (Vydrov and Scuseria, 2006) lack a crystal's screening. Spin–orbit coupling and zero-point motion are left out. Allowing for those, in our tests CAM-B3LYP's gaps were 1 to 3 eV too wide in semiconductors and main-group oxides, and LC-ωPBE's 4 to 5, reaching 5 and 7 with partly filled d shells. CAM-B3LYP was within about 1 eV in alkali halides and alkaline-earth fluorides. The DFT code gives the levels and the moments. Our own scripts find the band edges, taking levels between the k-mesh's points from a like hybrid of shorter range."}, "notes": ["The DFT code calculated the crystal as relaxed in r²SCAN, with no atom moved, in CAM-B3LYP, which has 19% exact exchange at short range and 65% at long range, with parameters fitted to molecules."], "structure": {"cell": {"a": 11.678, "b": 12.505, "c": 4.09}, "sites": [["Ba", "2a", 0, 0, 0], ["La", "4g", 0.1195, 0.3551, 0], ["In", "4h", 0.2087, 0.6212, 0.5], ["S", "2d", 0, 0.5, 0.5], ["S", "4g", 0.1402, 0.7141, 0], ["S", "4h", 0.0861, 0.1944, 0.5], ["S", "4h", 0.2136, 0.9373, 0.5]], "relaxed_in": "r²SCAN", "starting_structure": "a calculated one from the Open Quantum Materials Database"}, "values": {"band_gap_by_CAM-B3LYP_in_eV": 4.88}, "notes_on_the_results": {"notes": ["Band gap (CAM-B3LYP): 4.88 eV, direct, at Γ. r²SCAN's own gap is 1.77 eV, and direct."]}, "run_times": {"this_calculation": ["CAM-B3LYP single point (24 atoms, 24 k-points): 4.8 min on 32 vCPUs (AMD EPYC).", "The DFT code, double-range-separated hybrid single point with band energies (24 atoms, 24 k-points, bands at 4 k-points): 3.8 min on 32 vCPUs (AMD EPYC).", "Together these used 4.6 vCPU-hours."]}}